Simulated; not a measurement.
{"formula": "La2MgTiO6", "space_group": "P2_1/c", "property": "relaxed structure and ground state", "method": {"name": "r²SCAN0", "program": "dft", "in_general": "The crystal is relaxed with density functional theory in a plane-wave PAW code, using r²SCAN0, a hybrid of r²SCAN with a quarter of exact exchange, with spin. DFT starts from a learned potential's guess (PET-MAD or PET-OMat) where that lies near the starting structure, and from the starting structure too where the guess goes far. A few collinear magnetic orders are tried wherever a moment survives, and the relaxation keeps the starting symmetry unless such an order lowers it. All this is at 0 K, for perfectly ordered crystals, without zero-point energy, spin–orbit coupling, a Hubbard U or long-range dispersion forces. Here r²SCAN relaxes each crystal first and searches its magnetic orders. r²SCAN0 then relaxes it again on a coarser k-mesh, and its energy is corrected to the usual mesh by the change that r²SCAN shows between the two. In HSE06, where we tested it, that leaves an error of about 2 meV per atom in an insulator, and up to 20 in a metal. Where both functionals give a crystal no moments and a gap of over 0.15 eV, and r²SCAN shows that the coarser mesh displaces its structure, that is corrected in the same way."}, "values": {"volume_Å3_per_atom": 12.01, "density_g_per_cm3": 6.17, "band_gap_eV": 6.12, "least_direct_gap_eV": 6.12, "magnetic_order": "none"}, "structure": {"cell": {"a": 5.531, "b": 5.553, "c": 9.574, "beta": 125.21}, "sites": [["La", "4e", 0.2561, 0.0306, 0.7495], ["Mg", "2a", 0, 0, 0], ["Ti", "2d", 0.5, 0, 0.5], ["O", "4e", 0.1815, 0.0161, 0.2574], ["O", "4e", 0.2649, 0.7102, 0.0396], ["O", "4e", 0.3316, 0.2234, 0.0411]], "relaxed_in": "r²SCAN0", "starting_structure": "a measured one from the Crystallography Open Database", "before_relaxation": {"space_group": "P2_1/c", "cell": {"a": 5.547, "b": 5.562, "c": 9.603, "beta": 125.24}, "sites": [["La", "4e", 0.2562, 0.0296, 0.7504], ["Mg", "2a", 0, 0, 0], ["Ti", "2d", 0.5, 0, 0.5], ["O", "4e", 0.1819, 0.0136, 0.2556], ["O", "4e", 0.2623, 0.7013, 0.0328], ["O", "4e", 0.3345, 0.2379, 0.0552]]}}, "measured": ["Measured at an unlisted temperature: a = 5.547 Å, b = 5.562 Å, c = 9.603 Å and β = 125.24° (Lee et al., Journal of Materials Science. Letters 19, 131, 2000; COD 1521493). The relaxed volume is 0.7% smaller. In the measured cell, the relaxed fractional coordinates put every atom within 0.15 Å of its measured place."], "notes_on_the_results": {"notes": ["Relaxed La₂MgTiO₆: space group P2_1/c, 20 atoms in the primitive cell, 12.01 Å³ per atom, 6.17 g/cm³", "Neighbours: La has 10 O at 2.40 to 3.16 Å [2 more O at 3.28 Å]. Mg has 6 O at 2.06 Å [MgO₆ octahedron]. Ti has 6 O (2 at 1.94 and 4 at 1.95 Å) [TiO₆ octahedron]. O1 has 1 Ti at 1.95 Å, 1 Mg at 2.06 Å and 4 La (2 at 2.40 to 2.56 and 2 at 3.07 to 3.16 Å). O2 has 1 Ti at 1.94 Å, 1 Mg at 2.06 Å and 3 La (1 at 2.44, 1 at 2.65 and 1 at 2.79 Å). O3 has 1 Ti at 1.95 Å, 1 Mg at 2.06 Å and 3 La (1 at 2.44, 1 at 2.64 and 1 at 2.79 Å). The shortest La–Mg distance is 3.26 Å, La–Ti 3.26 Å, La–La 3.87 Å and Mg–Ti 3.91 Å.", "Formation energy: −3.646 eV per atom, from double hcp La (space group P6_3/mmc), hcp Mg (space group P6_3/mmc), ω-Ti (space group P6/mmm; r²SCAN0 puts this form 25 meV per atom lower than hcp Ti) and O₂ molecules.", "Magnetism: no moments.", "r²SCAN had relaxed the crystal to 12.21 Å³ per atom.", "Band gap (r²SCAN0): 6.12 eV, direct, at Γ. On this structure r²SCAN's gap is 3.76 eV, and direct."]}, "run_times": {"this_calculation": ["r²SCAN single point, 2 runs (20 atoms): 5 s (18 k-points) and 57 s (36 k-points, spin-polarised) on 4 vCPUs.", "r²SCAN single point, 2 runs (20 atoms, 150 k-points): 6 s each on 16 vCPUs (AMD EPYC).", "r²SCAN relaxation (20 atoms, 36 k-points, 7 steps): 77 s on 4 vCPUs (Intel Xeon 6975P-C).", "r²SCAN0 relaxation (20 atoms, 18 k-points, 7 steps): 3.0 min on 16 vCPUs (AMD EPYC).", "r²SCAN single point with band energies (20 atoms, 36 k-points, bands at 91 k-points): 9 s on 16 vCPUs (AMD EPYC).", "r²SCAN single point with band energies (20 atoms, 36 k-points, bands at 15 k-points): 11 s on 4 vCPUs (AMD EPYC).", "r²SCAN0 single point with band energies (20 atoms, 24 k-points, bands at 3 k-points): 2.1 min on 16 vCPUs (Intel Xeon).", "Together these used 98 vCPU-minutes."]}}